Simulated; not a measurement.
{"material": "amorphous SiO₂/largely crystalline HfO₂ with an oxide layer of 50% Mo and 50% Pm", "family": "dipole layers between amorphous silica and largely crystalline hafnia", "design": {"dopant": "Mo", "codopant": "Pm", "share": 50}, "added_cations_1e14_per_cm2": {"Mo": 3.63, "Pm": 3.63}, "method": "Learned potentials made this structure. NEP89 quenched the two films, and PET-MAD relaxed them, and then, with every mass set to 25 u, melted the middle of the stack at 5000 K, held it at 3200 K for 4.5 ps, cooled it to 1400 K in 9 ps and then to 100 K, and relaxed it. r²SCAN in our DFT code at 500 eV (PAW, Γ point, dipole correction) then relaxed it for up to 12 steps, towards 0.12 eV/Å. Atoms tagged 0 stayed where the potentials put them, and those tagged 2 moved as one body. The undoped stacks' and crystalline oxides' values were calculated beforehand in our DFT code, with the same PAW files. A threshold shift is the vacuum step of a blank, which is the same stack with a layer of HfO₂, less this stack's. The learned potential is poor for open 4f shells, so it melted La in place of Pm, and only the DFT relaxation tells the two apart. There Pm is trivalent, with its 4f electrons held in the core, so their levels are left out of the gap.", "check_against_measurements": "This method missed its check: for six elements, differences between mean shifts were 0.32 V off, where 0.25 was allowed and predicting no change gives 0.44. That supports a large change's direction, and not its size. The other quantities are unchecked. No measured shift was compared for Mo. No measured shift was compared for Pm.", "limits": "There is no silicon channel, gate metal or fixed charge, and the layer was put at the interface by hand. The potentials have no explicit long-range electrostatics. PET-MAD's energies favour large dipoles more than r²SCAN's do, so it probably exaggerates differences between layers. The slab's free faces can set its gap. The melt's height is fixed by an assumed volume for each oxide, which the added thickness mostly repeats.", "note": "This is one small glass. Its step scatters from glass to glass by 0.6 to 1.2 V, depending on the layer, so only the mean of many is a prediction. A state's shares are as our DFT code divides it among the atoms, and another division would give other shares.", "caution": "Some of these results are doubtful; see the notes after them.", "zero_of_the_shifts": "The blank only adds HfO₂ to HfO₂, which should shift nothing, yet its vacuum step lies 0.26 ± 0.05 V from that of the stack with no layer, for an unknown cause. So the zero of these shifts is unsure by about that much, and those from the blank were mostly more negative than the measured ones.", "threshold_shift_of_all_cells_V": {"mean": -0.366, "standard_error": 0.074, "cells": 124, "mean_from_the_stack_with_no_layer": -0.095}, "r2SCAN": {"vacuum_step_hafnia_less_silica_eV": 0.054, "slab_gap_eV": 2.418, "highest_filled_state_shares": {"O": 0.95, "Si": 0.0, "Hf": 0.05, "Mo": 0.0, "Pm": 0.0}, "lowest_empty_state_shares": {"O": 0.39, "Si": 0.01, "Hf": 0.01, "Mo": 0.56, "Pm": 0.03}, "threshold_shift_V": -1.749, "largest_force_left_eV_per_angstrom": 0.114, "dopants": {"Mo": {"effective_coordination_number": 4.05, "oxygen_bond_angstrom": 1.781, "share_of_its_oxygens_on_Si": 0.06, "share_of_its_oxygens_on_Hf": 0.47}, "Pm": {"effective_coordination_number": 5.6, "oxygen_bond_angstrom": 2.382, "share_of_its_oxygens_on_Si": 0.18, "share_of_its_oxygens_on_Hf": 0.55}}, "Si_O_Si_bridges": 46, "oxygens_on_one_Si": 4, "O_O_bonds": 0}, "structure_from_the_learned_potentials": {"cell_angstrom": [10.5, 10.5, 30.0], "elements": "O O O O O Si Si O O O O O O O Si O O Si O O O Si Si Si Si O O Si O O O Si O Si O O O O O O O Si O O O Si O Si O O Si Si O O Si O Si O O Si Si O O O Si O Si O O Si O Si O O O O Hf Hf O Hf Hf O O O O O O O O Hf O O Hf Hf O Hf O Hf Hf O O O Hf O Hf Hf O Hf O Hf O O O O Hf O Hf Hf O Hf O Hf O Hf O O O O O O O O O O O O O O O Hf Hf Hf O O O O Mo O Pm O O O O O O O Mo O O Pm Mo Pm O O Pm O O O Mo O", "tags": "00010000110000011110000101110100111110010010011010111110110100111001111021121221221111122221212221111121122211212212122211121112221211222121211211111111111111111111111111", "positions_angstrom": [[8.595, 2.858, 5.192], [7.49, 2.323, 7.502], [4.572, 2.184, 7.786], [4.845, 6.4, 11.683], [8.938, 7.068, 8.443], [7.246, 3.088, 6.093], [4.482, 1.883, 6.197], [7.182, 4.684, 6.376], [8.033, 3.166, 11.761], [4.814, 0.194, 9.445], [0.291, 10.341, 7.856], [3.583, 8.041, 5.74], [9.866, 8.601, 6.15], [5.073, 6.066, 6.304], [10.054, 2.414, 5.794], [10.228, 4.729, 11.58], [2.173, 6.025, 11.946], [4.662, 1.81, 9.34], [3.194, 2.203, 9.946], [5.875, 2.416, 5.513], [7.478, 7.368, 6.342], [3.532, 6.531, 6.344], [8.811, 2.454, 8.424], [5.393, 7.837, 11.097], [6.568, 6.095, 6.879], [8.908, 3.734, 9.381], [2.446, 10.263, 10.492], [4.158, 2.609, 13.118], [2.935, 6.519, 7.865], [3.448, 4.95, 9.918], [10.207, 0.818, 5.456], [3.209, 9.513, 6.328], [3.772, 4.012, 12.388], [9.774, 8.856, 11.736], [0.056, 9.834, 12.755], [0.972, 1.756, 11.647], [8.969, 1.141, 9.341], [2.65, 5.409, 5.53], [6.499, 6.269, 8.5], [5.895, 2.416, 10.24], [4.184, 0.282, 5.952], [2.167, 3.931, 6.071], [1.027, 5.832, 9.604], [8.343, 9.506, 7.969], [10.048, 2.59, 7.404], [7.664, 6.749, 9.486], [5.77, 2.469, 12.912], [9.527, 10.202, 8.866], [8.043, 5.721, 10.664], [0.786, 3.398, 5.368], [3.601, 5.34, 11.492], [2.38, 1.358, 11.073], [9.842, 9.371, 10.197], [4.107, 8.297, 10.198], [0.71, 5.999, 11.204], [2.064, 4.099, 7.706], [3.592, 9.633, 9.451], [3.454, 1.307, 12.353], [1.741, 9.798, 5.732], [8.814, 4.316, 10.873], [8.673, 8.107, 7.174], [3.147, 9.31, 7.93], [0.024, 7.397, 11.657], [5.638, 8.957, 12.262], [7.028, 9.739, 12.697], [3.262, 2.797, 5.667], [2.335, 5.307, 8.776], [6.795, 7.877, 10.28], [7.243, 0.634, 11.815], [6.716, 2.16, 11.639], [8.264, 8.761, 12.288], [0.245, 10.005, 6.266], [3.932, 2.702, 24.741], [7.515, 9.958, 20.373], [9.774, 3.481, 18.791], [1.49, 2.702, 24.802], [8.916, 0.758, 20.753], [2.639, 4.451, 24.376], [9.139, 7.951, 22.787], [6.168, 9.969, 18.879], [0.051, 6.2, 23.278], [9.18, 9.706, 24.738], [5.045, 6.161, 21.183], [7.626, 8.9, 17.906], [2.296, 8.316, 19.56], [4.668, 9.812, 21.005], [7.467, 5.02, 20.074], [9.179, 2.706, 24.74], [6.738, 2.703, 24.795], [2.638, 0.951, 24.375], [6.419, 0.954, 22.977], [10.486, 9.915, 21.115], [7.885, 4.453, 24.369], [3.544, 4.548, 20.648], [1.49, 9.7, 24.8], [0.053, 2.703, 23.272], [9.142, 0.959, 22.784], [8.954, 2.02, 17.325], [1.115, 2.606, 19.322], [2.559, 6.303, 20.859], [2.192, 0.731, 19.447], [4.775, 10.051, 17.206], [2.638, 7.95, 24.378], [7.239, 3.093, 17.869], [1.125, 6.472, 19.442], [5.301, 6.204, 23.267], [6.415, 4.454, 22.978], [7.886, 7.952, 24.37], [7.246, 0.708, 17.186], [6.315, 3.406, 19.619], [3.891, 0.954, 22.79], [10.197, 5.92, 20.784], [6.739, 6.204, 24.793], [3.932, 9.706, 24.747], [3.865, 1.187, 20.625], [3.89, 7.957, 22.791], [4.042, 7.83, 20.629], [7.888, 0.954, 24.367], [1.167, 0.952, 22.986], [0.054, 9.701, 23.271], [10.208, 7.972, 19.016], [9.165, 4.151, 20.615], [4.67, 4.314, 19.044], [5.301, 2.703, 23.269], [1.447, 7.85, 14.749], [2.572, 2.758, 20.822], [10.46, 2.558, 21.098], [1.165, 4.454, 22.99], [1.492, 6.201, 24.808], [3.934, 6.204, 24.744], [8.199, 5.822, 14.589], [6.74, 9.704, 24.796], [5.071, 2.822, 21.211], [3.974, 9.215, 14.614], [9.136, 4.459, 22.785], [3.888, 4.457, 22.788], [9.18, 6.202, 24.749], [7.852, 2.472, 20.686], [1.167, 7.947, 22.989], [7.946, 9.621, 16.042], [5.3, 9.704, 23.272], [0.814, 9.676, 19.288], [1.149, 3.321, 14.749], [6.417, 7.954, 22.979], [9.316, 0.636, 15.698], [3.803, 2.468, 14.662], [7.795, 4.889, 15.948], [6.311, 8.074, 15.786], [10.042, 1.604, 13.666], [0.678, 2.097, 17.127], [3.656, 7.369, 16.778], [7.093, 10.147, 14.234], [6.106, 4.356, 15.726], [0.979, 6.463, 17.267], [1.785, 4.514, 19.225], [3.145, 2.503, 17.099], [1.94, 2.178, 15.8], [5.494, 8.098, 19.239], [9.861, 0.787, 18.915], [7.949, 7.287, 19.496], [4.659, 8.589, 16.14], [5.394, 2.248, 16.588], [8.87, 3.331, 15.733], [1.2, 9.401, 17.154], [2.312, 9.371, 13.175], [5.293, 1.38, 19.135], [9.451, 8.201, 15.915], [1.644, 0.686, 14.79], [0.663, 7.933, 16.328], [8.063, 5.888, 17.385]]}, "structure_after_r2SCAN": {"cell_angstrom": [10.5, 10.5, 30.0], "elements": "O O O O O Si Si O O O O O O O Si O O Si O O O Si Si Si Si O O Si O O O Si O Si O O O O O O O Si O O O Si O Si O O Si Si O O Si O Si O O Si Si O O O Si O Si O O Si O Si O O O O Hf Hf O Hf Hf O O O O O O O O Hf O O Hf Hf O Hf O Hf Hf O O O Hf O Hf Hf O Hf O Hf O O O O Hf O Hf Hf O Hf O Hf O Hf O O O O O O O O O O O O O O O Hf Hf Hf O O O O Mo O Pm O O O O O O O Mo O O Pm Mo Pm O O Pm O O O Mo O", "tags": "00010000110000011110000101110100111110010010011010111110110100111001111021121221221111122221212221111121122211212212122211121112221211222121211211111111111111111111111111", "positions_angstrom": [[8.595, 2.858, 5.192], [7.49, 2.323, 7.502], [4.572, 2.184, 7.786], [4.89, 6.382, 11.646], [8.938, 7.068, 8.443], [7.246, 3.088, 6.093], [4.482, 1.883, 6.197], [7.182, 4.684, 6.376], [8.154, 3.086, 11.674], [4.868, 0.167, 9.407], [0.291, 10.341, 7.856], [3.583, 8.041, 5.74], [9.866, 8.601, 6.15], [5.073, 6.066, 6.304], [10.054, 2.414, 5.794], [10.276, 4.712, 11.544], [2.225, 5.922, 11.928], [4.736, 1.785, 9.319], [3.281, 2.206, 9.92], [5.875, 2.416, 5.513], [7.478, 7.368, 6.342], [3.532, 6.531, 6.344], [8.811, 2.454, 8.424], [5.431, 7.822, 11.072], [6.568, 6.095, 6.879], [8.92, 3.766, 9.33], [2.499, 10.265, 10.479], [4.35, 2.548, 13.027], [2.935, 6.519, 7.865], [3.478, 4.938, 9.885], [10.207, 0.818, 5.456], [3.209, 9.513, 6.328], [3.926, 3.966, 12.351], [9.854, 8.839, 11.712], [0.172, 9.841, 12.655], [1.06, 1.82, 11.568], [8.984, 1.147, 9.336], [2.65, 5.409, 5.53], [6.499, 6.269, 8.5], [6.016, 2.395, 10.128], [4.184, 0.282, 5.952], [2.167, 3.931, 6.071], [1.041, 5.834, 9.592], [8.343, 9.506, 7.969], [10.048, 2.59, 7.404], [7.68, 6.728, 9.484], [5.93, 2.374, 12.773], [9.527, 10.202, 8.866], [8.058, 5.696, 10.657], [0.786, 3.398, 5.368], [3.667, 5.293, 11.468], [2.461, 1.373, 11.04], [9.852, 9.343, 10.166], [4.13, 8.285, 10.189], [0.764, 5.974, 11.203], [2.064, 4.099, 7.706], [3.63, 9.625, 9.442], [3.561, 1.291, 12.284], [1.741, 9.798, 5.732], [8.866, 4.307, 10.848], [8.673, 8.107, 7.174], [3.147, 9.31, 7.93], [0.109, 7.388, 11.62], [5.713, 8.966, 12.187], [7.111, 9.743, 12.588], [3.262, 2.797, 5.667], [2.335, 5.307, 8.776], [6.829, 7.873, 10.251], [7.342, 0.542, 11.588], [6.86, 2.079, 11.504], [8.352, 8.716, 12.293], [0.245, 10.005, 6.266], [4.398, 2.31, 24.27], [8.005, 9.554, 19.925], [10.216, 3.15, 18.342], [1.957, 2.31, 24.33], [9.378, 0.381, 20.302], [3.106, 4.059, 23.905], [9.606, 7.559, 22.316], [6.556, 9.59, 18.541], [0.518, 5.808, 22.806], [9.647, 9.314, 24.266], [5.481, 5.718, 20.696], [7.938, 8.539, 17.436], [2.735, 7.947, 19.083], [5.131, 9.431, 20.48], [7.985, 4.742, 19.687], [9.646, 2.313, 24.269], [7.205, 2.311, 24.323], [3.105, 0.559, 23.904], [6.886, 0.561, 22.505], [10.937, 9.519, 20.644], [8.352, 4.06, 23.897], [3.983, 4.17, 20.156], [1.956, 9.307, 24.329], [0.519, 2.311, 22.8], [9.609, 0.567, 22.312], [9.264, 1.68, 16.997], [1.599, 2.245, 18.805], [3.013, 5.927, 20.36], [2.618, 0.335, 19.03], [5.124, 9.659, 16.909], [3.105, 7.558, 23.906], [7.61, 2.856, 17.485], [1.576, 6.115, 18.936], [5.768, 5.811, 22.796], [6.882, 4.061, 22.506], [8.353, 7.56, 23.898], [7.563, 0.408, 16.91], [6.815, 3.18, 19.3], [4.358, 0.561, 22.318], [10.678, 5.588, 20.305], [7.206, 5.812, 24.322], [4.399, 9.313, 24.276], [4.284, 0.816, 20.183], [4.357, 7.565, 22.319], [4.491, 7.429, 20.167], [8.355, 0.561, 23.896], [1.634, 0.56, 22.514], [0.521, 9.308, 22.799], [10.627, 7.611, 18.46], [9.687, 3.815, 20.172], [5.104, 3.833, 18.517], [5.768, 2.311, 22.797], [1.689, 7.629, 14.316], [3.018, 2.399, 20.332], [10.932, 2.187, 20.623], [1.632, 4.061, 22.519], [1.958, 5.808, 24.337], [4.401, 5.811, 24.273], [8.44, 5.36, 14.156], [7.206, 9.312, 24.324], [5.514, 2.47, 20.756], [4.113, 9.039, 14.36], [9.603, 4.067, 22.314], [4.354, 4.065, 22.316], [9.647, 5.81, 24.277], [8.33, 2.115, 20.193], [1.634, 7.555, 22.517], [8.222, 9.366, 15.658], [5.767, 9.312, 22.8], [1.253, 9.313, 18.819], [1.485, 3.219, 14.534], [6.884, 7.562, 22.507], [9.628, 0.333, 15.389], [4.108, 2.332, 14.594], [8.072, 4.487, 15.565], [6.641, 7.89, 15.179], [10.304, 1.584, 13.591], [0.945, 1.78, 16.701], [4.138, 6.956, 16.303], [7.159, 10.272, 14.084], [6.391, 3.955, 15.39], [1.371, 6.118, 16.76], [2.226, 4.171, 18.746], [3.34, 2.196, 16.999], [2.284, 2.016, 15.515], [6.007, 7.641, 18.86], [10.284, 0.418, 18.463], [8.402, 6.926, 18.927], [4.996, 8.305, 15.718], [5.631, 2.017, 16.55], [9.2, 2.957, 15.319], [1.598, 9.093, 16.687], [2.415, 9.358, 13.026], [5.696, 1.021, 18.737], [9.74, 7.923, 15.515], [1.896, 0.584, 14.447], [0.95, 7.631, 15.923], [8.379, 5.568, 16.94]]}, "notes_on_the_results": {"known_limit": "Where our DFT code holds a lanthanide's 4f shell in the core, it uses pslibrary's PAW files with an added f projector. That projector was set by agreement with VASP, so a repeat in VASP isn't wholly independent. "}, "run_times": ["melt and quench of 2 cells with the learned potential PET-MAD, 64 runs (170 atoms): 2,472 to 7,018 s each on 4 vCPUs (AMD EPYC, Intel Xeon).", "r²SCAN relaxation in our DFT code, 126 runs (170 atoms): 130 to 1,284 s each on 16 vCPUs (AMD EPYC, Intel Xeon).", "HSE06 single point in our DFT code, 4 runs (170 atoms): 498 to 1,972 s each on 16 vCPUs (AMD EPYC, Intel Xeon)."]}